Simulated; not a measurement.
{"formula": "Na2Ga2GeS6", "space_group": "Fdd2", "property": "relaxed structure and ground state", "method": {"name": "PBE0", "program": "dft", "in_general": "The crystal is relaxed with density functional theory in a plane-wave PAW code, using PBE0, a hybrid functional with a quarter of exact exchange, with spin. DFT starts from a learned potential's guess (PET-MAD or PET-OMat) where that lies near the starting structure, and from the starting structure too where the guess goes far. A few collinear magnetic orders are tried wherever a moment survives, and the relaxation keeps the starting symmetry unless such an order lowers it. All this is at 0 K, for perfectly ordered crystals, without zero-point energy, spin–orbit coupling, a Hubbard U or long-range dispersion forces. Here r²SCAN relaxes each crystal first and searches its magnetic orders. PBE0 then relaxes it again on a coarser k-mesh, and its energy is corrected to the usual mesh by the change that r²SCAN shows between the two. In HSE06, where we tested it, that leaves an error of about 2 meV per atom in an insulator, and up to 20 in a metal. Where both functionals give a crystal no moments and a gap of over 0.15 eV, and r²SCAN shows that the coarser mesh displaces its structure, that is corrected in the same way.", "caveats": ["PBE0 is meant for wide gaps. In our tests, those that it put under 5 eV were 0.5 eV too wide on average, though ZnO's and AgCl's were a little too narrow."]}, "structure": {"cell": {"a": 12.56, "b": 22.744, "c": 7.412}, "sites": [["Na", "16b", 0.0842, 0.2058, 0], ["Ga", "16b", 0.1078, 0.1176, 0.5366], ["Ge", "8a", 0, 0, 0.2568], ["S", "16b", 0.0512, 0.426, 0.5842], ["S", "16b", 0.0668, 0.3621, 0.0651], ["S", "16b", 0.1111, 0.2742, 0.6769]], "relaxed_in": "PBE0", "starting_structure": "a measured one from the Crystallography Open Database", "before_relaxation": {"space_group": "Fdd2", "cell": {"a": 12.405, "b": 22.73, "c": 7.274}, "sites": [["Na", "16b", 0.0814, 0.2052, 0], ["Ga", "16b", 0.1151, 0.1153, 0.5307], ["Ge", "8a", 0, 0, 0.259], ["S", "16b", 0.0478, 0.4241, 0.5792], ["S", "16b", 0.0608, 0.3635, 0.0667], ["S", "16b", 0.1069, 0.2725, 0.6837]]}}, "values": {"volume_Å3_per_atom": 24.06, "density_g_per_cm3": 2.83, "formation_energy_eV_per_atom": -0.941, "band_gap_eV": 4.57, "least_direct_gap_eV": 4.57, "magnetic_order": "none"}, "measured": ["Measured at an unlisted temperature: a = 12.405 Å, b = 22.730 Å and c = 7.274 Å (Yohannan and Vidyasagar, Journal of Solid State Chemistry, 2016; COD 1561497). The relaxed volume is 3.2% larger. In the measured cell, the relaxed fractional coordinates put every atom within 0.12 Å of its measured place."], "notes_on_the_results": {"notes": ["Relaxed Na₂Ga₂GeS₆: space group Fdd2, 22 atoms in the primitive cell, 24.06 Å³ per atom, 2.83 g/cm³", "Neighbours: Na has 6 S (4 at 2.82 to 2.94 and 2 at 3.50 to 3.59 Å) [1 more S at 4.05 Å]. Ga has 4 S (1 at 2.25, 1 at 2.27 and 2 at 2.31 Å) [GaS₄ tetrahedron, angles 101 to 115°]. Ge has 4 S (2 at 2.21 and 2 at 2.22 Å) [GeS₄ tetrahedron]. S1 has 1 Ge at 2.21 Å, 1 Ga at 2.31 Å (Ge–S–Ga 102°) and 2 Na at 2.94 and 3.50 Å. S2 has 2 Ga at 2.25 and 2.27 Å (108° apart) and 2 Na at 2.82 and 3.59 Å. S3 has 1 Ge at 2.22 Å, 1 Ga at 2.31 Å (Ge–S–Ga 107°) and 2 Na at 2.82 and 2.87 Å. The shortest Ga–Ge distance is 3.51 Å, Ga–Ga 3.66 Å and Na–Ga 3.92 Å.", "Formation energy: −0.941 eV per atom, from bcc Na (space group Im-3m), α-Ga (space group Cmce), Ge (space group Fd-3m) and orthorhombic S₈ (space group Fddd).", "Magnetism: no moments.", "r²SCAN had relaxed the crystal to 23.74 Å³ per atom.", "Band gap (PBE0): 4.57 eV, direct, at Γ. On this structure r²SCAN's gap is 3.27 eV, and direct. PBE0 is meant for wide gaps. In our tests, those that it put under 5 eV were 0.5 eV too wide on average, though ZnO's and AgCl's were a little too narrow."]}, "run_times": {"this_calculation": ["r²SCAN single point, 4 runs (22 atoms): from 8 s (9 k-points) to 28 s (21 k-points, spin-polarised) on 4 vCPUs (AMD EPYC), summing to 83 s.", "r²SCAN relaxation (22 atoms, 21 k-points, 5 steps): 9 s on 16 vCPUs (AMD EPYC).", "PBE0 relaxation (22 atoms, 9 k-points, 6 steps): 40 s on 16 vCPUs (AMD EPYC).", "r²SCAN single point with band energies (22 atoms, 18 k-points, bands at 27 k-points): 9 s on 16 vCPUs (AMD EPYC).", "r²SCAN single point with band energies (22 atoms, 18 k-points, bands at 4 k-points): 15 s on 4 vCPUs (AMD EPYC).", "PBE0 single point with band energies (22 atoms, 15 k-points, bands at 2 k-points): 83 s on 16 vCPUs (Intel Xeon).", "Together these used 44 vCPU-minutes."]}}